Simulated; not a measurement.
{"material": "amorphous SiO₂/largely crystalline HfO₂ with an oxide layer of 75% Tc and 25% Ge", "family": "dipole layers between amorphous silica and largely crystalline hafnia", "design": {"dopant": "Ge", "codopant": "Tc", "share": 75}, "added_cations_1e14_per_cm2": {"Ge": 1.81, "Tc": 5.44}, "method": "Learned potentials made this structure. NEP89 quenched the two films, and PET-MAD relaxed them, and then, with every mass set to 25 u, melted the middle of the stack at 5000 K, held it at 3200 K for 4.5 ps, cooled it to 1400 K in 9 ps and then to 100 K, and relaxed it. r²SCAN at 500 eV (PAW, Γ point, dipole correction) then relaxed it for up to 12 steps, towards 0.12 eV/Å. Atoms tagged 0 stayed where the potentials put them, and those tagged 2 moved as one body. The undoped stacks' and crystalline oxides' values were calculated beforehand in the DFT code, with the same PAW files. A threshold shift is the vacuum step of a blank, which is the same stack with a layer of HfO₂, less this stack's. In trials with Tc alone, no chain of bonds joined the silica to the hafnia in 8 of 11 cells. The shift of such a cell is that of two separate faces with the oxide between them, and not of a bonded gate stack.", "check_against_measurements": "This method missed its check: for six elements, differences between mean shifts were 0.32 V off, where 0.25 was allowed and predicting no change gives 0.44. That supports a large change's direction, and not its size. The other quantities are unchecked. No measured shift was compared for Ge. No measured shift was compared for Tc.", "limits": "There is no silicon channel, gate metal or fixed charge, and the layer was put at the interface by hand. The potentials have no explicit long-range electrostatics. PET-MAD's energies favour large dipoles more than r²SCAN's do, so it probably exaggerates differences between layers. The slab's free faces can set its gap. The melt's height is fixed by an assumed volume for each oxide, which the added thickness mostly repeats.", "note": "This is one small glass. Its step scatters from glass to glass by 0.6 to 1.2 V, depending on the layer, so only the mean of many is a prediction. A state's shares are as the DFT code divides it among the atoms, and another division would give other shares.", "zero_of_the_shifts": "The blank only adds HfO₂ to HfO₂, which should shift nothing, yet its vacuum step lies 0.26 ± 0.05 V from that of the stack with no layer, for an unknown cause. So the zero of these shifts is unsure by about that much, and those from the blank were mostly more negative than the measured ones.", "r2SCAN": {"vacuum_step_hafnia_less_silica_eV": -2.158, "slab_gap_eV": 1.711, "highest_filled_state_shares": {"O": 0.95, "Si": 0.0, "Hf": 0.05, "Tc": 0.0, "Ge": 0.0}, "lowest_empty_state_shares": {"O": 0.47, "Si": 0.0, "Hf": 0.02, "Tc": 0.5, "Ge": 0.0}, "threshold_shift_V": 1.068, "largest_force_left_eV_per_angstrom": 0.155, "dopants": {"Ge": {"effective_coordination_number": 5.15, "oxygen_bond_angstrom": 1.859, "share_of_its_oxygens_on_Si": 0.0, "share_of_its_oxygens_on_Hf": 0.82}, "Tc": {"effective_coordination_number": 3.87, "oxygen_bond_angstrom": 1.713, "share_of_its_oxygens_on_Si": 0.0, "share_of_its_oxygens_on_Hf": 0.38}}, "Si_O_Si_bridges": 48, "oxygens_on_one_Si": 0, "O_O_bonds": 0}, "structure_from_the_learned_potentials": {"cell_angstrom": [10.5, 10.5, 32.0], "elements": "O O O Si O O Si Si O O O O O O Si O O Si Si O O O Si O O Si Si Si Si O O O Si Si O O O O O O O O O Si O Si O O O O O O Si Si Si O Si O Si O Si O O Si O Si Si O O O O O O O Hf Hf O O O Hf O O O Hf O Hf Hf O O O O Hf O Hf O O Hf O Hf O Hf O O Hf O Hf O O O O O O Hf O O O O Hf Hf Hf O O O O O Hf O Hf O O O Hf Hf Hf O O Hf O Hf O O O O O O O O O O O Tc O O O O Tc O O O Tc Tc O O Ge O O Tc O O Ge O O O Tc O O O", "tags": "010101000100110001111001111100000010100001110011001100111000000011110011212111122111122221111111211112222122122221112211222111121211211221221121111111111111111111111111111111111", "positions_angstrom": [[1.491, 1.993, 8.948], [2.264, 4.143, 10.354], [9.067, 2.102, 5.443], [4.632, 9.297, 11.877], [9.126, 8.83, 7.6], [2.661, 5.716, 12.381], [10.117, 4.784, 8.324], [3.852, 3.66, 6.612], [1.049, 8.034, 7.667], [4.725, 8.821, 10.321], [8.272, 7.332, 5.6], [5.706, 0.946, 8.169], [7.37, 2.15, 9.876], [0.375, 10.102, 9.193], [5.2, 6.271, 7.226], [8.322, 10.027, 5.405], [3.523, 3.583, 8.172], [0.713, 0.974, 9.958], [2.104, 4.231, 11.966], [8.556, 3.543, 11.784], [8.806, 8.824, 11.854], [2.605, 4.09, 5.699], [10.39, 8.672, 8.603], [1.679, 0.745, 11.258], [9.233, 6.182, 11.834], [8.434, 2.074, 11.108], [7.576, 9.858, 11.552], [9.694, 4.668, 11.484], [1.323, 4.971, 6.074], [8.034, 4.657, 5.796], [4.728, 7.453, 6.22], [4.507, 6.543, 8.674], [7.152, 0.854, 8.921], [3.943, 8.838, 6.516], [2.603, 7.37, 10.244], [4.949, 4.838, 6.522], [10.035, 4.671, 9.898], [9.481, 3.463, 7.62], [6.614, 1.457, 5.724], [8.233, 0.871, 7.702], [0.058, 4.29, 5.334], [7.352, 10.065, 9.921], [2.802, 2.839, 12.545], [3.841, 7.884, 9.334], [1.112, 4.947, 7.702], [1.286, 8.006, 6.054], [9.87, 1.669, 10.487], [3.752, 2.009, 10.267], [4.82, 10.1, 6.089], [6.773, 6.34, 7.487], [0.821, 10.274, 16.474], [10.04, 7.717, 9.847], [9.26, 3.594, 6.003], [5.319, 1.043, 6.579], [2.751, 2.944, 9.388], [9.757, 4.986, 18.212], [3.099, 1.464, 11.655], [9.29, 6.03, 7.685], [9.034, 8.709, 5.976], [0.013, 8.662, 5.326], [8.076, 6.075, 6.603], [2.578, 8.879, 5.666], [1.52, 6.485, 5.577], [8.101, 0.973, 6.079], [6.217, 9.324, 12.29], [2.41, 7.262, 11.87], [9.863, 7.643, 11.46], [0.862, 7.74, 12.124], [3.565, 8.89, 8.095], [4.25, 2.17, 6.183], [5.91, 5.35, 21.154], [7.963, 0.86, 12.096], [6.914, 5.24, 25.967], [7.755, 3.892, 22.776], [4.202, 5.478, 26.067], [0.24, 6.712, 18.946], [6.317, 1.425, 15.657], [7.692, 1.968, 21.071], [10.193, 3.652, 21.77], [4.318, 1.575, 26.107], [8.226, 0.126, 26.109], [1.948, 0.489, 18.721], [4.614, 0.129, 19.896], [9.42, 5.419, 22.342], [1.914, 2.946, 18.567], [6.983, 7.168, 25.281], [1.42, 3.434, 24.498], [5.28, 7.19, 26.5], [10.499, 3.358, 26.086], [7.735, 9.438, 21.348], [3.134, 6.246, 20.894], [4.093, 9.849, 22.034], [9.9, 7.65, 17.302], [4.349, 8.815, 18.888], [8.313, 1.188, 23.764], [4.064, 4.678, 17.749], [9.576, 8.948, 25.902], [2.663, 6.647, 23.22], [6.504, 7.31, 20.612], [5.288, 3.4, 22.651], [9.368, 8.788, 22.159], [8.042, 7.926, 26.674], [8.329, 6.051, 24.136], [9.192, 4.977, 25.661], [5.709, 1.824, 24.674], [3.636, 2.109, 19.765], [2.732, 1.984, 25.025], [4.912, 5.265, 24.252], [2.028, 6.261, 18.512], [2.348, 4.89, 25.504], [2.996, 10.367, 26.266], [8.501, 8.881, 24.192], [6.404, 3.746, 24.519], [9.984, 0.395, 21.251], [3.449, 9.666, 23.92], [2.816, 8.862, 20.456], [10.275, 6.637, 26.147], [4.191, 8.804, 25.736], [1.676, 7.387, 21.628], [6.606, 0.354, 20.469], [4.649, 3.525, 26.582], [5.51, 10.385, 26.227], [8.037, 3.165, 25.565], [4.423, 1.902, 17.727], [0.029, 7.171, 22.922], [9.305, 2.025, 22.195], [7.053, 0.932, 18.332], [9.403, 1.67, 25.444], [3.589, 4.048, 20.273], [0.224, 0.22, 26.054], [2.43, 3.85, 22.869], [1.261, 10.305, 20.555], [6.846, 10.485, 24.601], [3.896, 4.974, 22.339], [7.102, 3.72, 17.55], [2.895, 7.218, 25.962], [1.705, 0.088, 24.533], [4.761, 6.876, 19.09], [1.311, 6.695, 24.755], [5.816, 8.639, 24.334], [0.344, 1.664, 23.861], [0.044, 4.947, 24.083], [0.853, 8.664, 24.87], [1.23, 9.454, 22.464], [2.916, 8.614, 17.398], [3.561, 8.233, 12.541], [1.755, 2.142, 16.005], [5.757, 0.311, 22.365], [4.77, 3.933, 15.103], [4.419, 6.62, 15.645], [5.779, 0.949, 17.154], [4.077, 0.305, 12.21], [1.615, 8.014, 14.958], [10.022, 1.949, 17.648], [3.225, 10.224, 15.098], [8.762, 7.316, 15.939], [0.194, 8.451, 20.23], [9.578, 7.283, 14.476], [0.357, 5.953, 20.77], [1.179, 1.74, 17.523], [3.864, 5.056, 15.967], [7.953, 4.243, 20.081], [5.183, 9.824, 17.104], [6.514, 3.554, 21.34], [5.078, 8.182, 21.63], [0.518, 4.234, 12.311], [8.009, 4.821, 18.433], [2.244, 4.948, 15.512], [7.564, 8.492, 15.849], [3.514, 5.564, 19.252], [5.576, 2.448, 20.188], [7.345, 6.396, 18.707], [2.729, 1.036, 21.318], [2.14, 9.26, 15.94], [8.078, 5.76, 16.22], [6.333, 8.903, 19.313], [8.364, 7.016, 21.479]]}, "structure_after_r2SCAN": {"cell_angstrom": [10.5, 10.5, 32.0], "elements": "O O O Si O O Si Si O O O O O O Si O O Si Si O O O Si O O Si Si Si Si O O O Si Si O O O O O O O O O Si O Si O O O O O O Si Si Si O Si O Si O Si O O Si O Si Si O O O O O O O Hf Hf O O O Hf O O O Hf O Hf Hf O O O O Hf O Hf O O Hf O Hf O Hf O O Hf O Hf O O O O O O Hf O O O O Hf Hf Hf O O O O O Hf O Hf O O O Hf Hf Hf O O Hf O Hf O O O O O O O O O O O Tc O O O O Tc O O O Tc Tc O O Ge O O Tc O O Ge O O O Tc O O O", "tags": "010101000100110001111001111100000010100001110011001100111000000011110011212111122111122221111111211112222122122221112211222111121211211221221121111111111111111111111111111111111", "positions_angstrom": [[1.491, 1.993, 8.948], [2.267, 4.142, 10.352], [9.067, 2.102, 5.443], [4.631, 9.298, 11.873], [9.126, 8.83, 7.6], [2.662, 5.719, 12.379], [10.117, 4.784, 8.324], [3.852, 3.66, 6.612], [1.049, 8.034, 7.667], [4.717, 8.824, 10.322], [8.272, 7.332, 5.6], [5.706, 0.946, 8.169], [7.372, 2.149, 9.878], [0.375, 10.096, 9.206], [5.2, 6.271, 7.226], [8.322, 10.027, 5.405], [3.523, 3.583, 8.172], [0.712, 0.974, 9.956], [2.108, 4.231, 11.96], [8.56, 3.544, 11.788], [8.806, 8.825, 11.849], [2.605, 4.09, 5.699], [10.39, 8.672, 8.603], [1.682, 0.749, 11.255], [9.251, 6.186, 11.858], [8.436, 2.076, 11.108], [7.577, 9.859, 11.546], [9.697, 4.671, 11.485], [1.323, 4.971, 6.074], [8.034, 4.657, 5.796], [4.728, 7.453, 6.22], [4.507, 6.543, 8.674], [7.152, 0.854, 8.921], [3.943, 8.838, 6.516], [2.603, 7.375, 10.244], [4.949, 4.838, 6.522], [10.033, 4.678, 9.902], [9.481, 3.463, 7.62], [6.614, 1.457, 5.724], [8.233, 0.871, 7.702], [0.058, 4.29, 5.334], [7.348, 10.064, 9.921], [2.804, 2.842, 12.544], [3.841, 7.883, 9.329], [1.112, 4.947, 7.702], [1.286, 8.006, 6.054], [9.872, 1.67, 10.493], [3.752, 2.009, 10.267], [4.82, 10.1, 6.089], [6.773, 6.34, 7.487], [0.867, 10.011, 16.49], [10.045, 7.713, 9.847], [9.26, 3.594, 6.003], [5.319, 1.043, 6.579], [2.752, 2.942, 9.384], [9.965, 4.573, 18.027], [3.101, 1.466, 11.653], [9.29, 6.03, 7.685], [9.034, 8.709, 5.976], [0.013, 8.662, 5.326], [8.076, 6.075, 6.603], [2.578, 8.879, 5.666], [1.52, 6.485, 5.577], [8.101, 0.973, 6.079], [6.216, 9.325, 12.289], [2.41, 7.262, 11.864], [9.867, 7.647, 11.456], [0.866, 7.75, 12.126], [3.565, 8.89, 8.095], [4.25, 2.17, 6.183], [6.178, 4.706, 21.1], [7.964, 0.859, 12.095], [7.185, 4.606, 25.954], [8.023, 3.249, 22.695], [4.473, 4.844, 26.054], [0.494, 6.162, 18.919], [6.381, 0.836, 15.577], [7.926, 1.276, 21.003], [10.427, 2.996, 21.722], [4.59, 0.941, 26.093], [8.497, -0.508, 26.096], [1.967, 0.098, 18.749], [4.745, -0.476, 19.763], [9.703, 4.78, 22.317], [2.08, 2.534, 18.573], [7.255, 6.534, 25.267], [1.691, 2.8, 24.484], [5.552, 6.556, 26.486], [10.771, 2.724, 26.073], [7.816, 8.708, 21.338], [3.355, 5.608, 20.884], [4.193, 9.214, 22.004], [10.244, 7.336, 17.378], [4.512, 8.205, 18.783], [8.543, 0.584, 23.758], [4.29, 4.14, 17.678], [9.848, 8.314, 25.889], [2.92, 6.029, 23.206], [6.668, 6.759, 20.627], [5.543, 2.776, 22.648], [9.48, 8.092, 22.098], [8.314, 7.292, 26.66], [8.6, 5.416, 24.122], [9.463, 4.343, 25.647], [5.98, 1.19, 24.66], [3.803, 1.51, 19.702], [3.004, 1.35, 25.011], [5.183, 4.631, 24.239], [2.293, 5.736, 18.493], [2.619, 4.256, 25.49], [3.268, 9.733, 26.253], [8.772, 8.247, 24.178], [6.675, 3.112, 24.505], [10.213, -0.38, 21.435], [3.8, 9.12, 23.964], [2.99, 8.244, 20.294], [10.546, 6.003, 26.133], [4.463, 8.17, 25.723], [1.941, 6.78, 21.61], [6.72, -0.274, 20.423], [4.92, 2.891, 26.568], [5.781, 9.751, 26.213], [8.308, 2.531, 25.552], [4.521, 1.307, 17.643], [0.287, 6.586, 22.887], [9.505, 1.382, 22.166], [7.13, 0.404, 18.237], [9.674, 1.035, 25.43], [3.865, 3.442, 20.217], [0.495, -0.414, 26.04], [2.693, 3.243, 22.849], [1.467, 9.697, 20.532], [7.117, 9.851, 24.587], [4.155, 4.358, 22.331], [7.377, 3.46, 17.17], [3.166, 6.584, 25.949], [1.977, -0.546, 24.52], [4.989, 6.288, 19.101], [1.583, 6.061, 24.742], [6.088, 8.005, 24.32], [0.594, 1.043, 23.849], [0.315, 4.316, 24.056], [1.125, 8.03, 24.856], [1.868, 8.872, 22.423], [2.882, 8.272, 17.435], [3.563, 8.23, 12.545], [1.71, 1.873, 16.012], [5.877, -0.305, 22.261], [5.02, 3.936, 14.925], [4.551, 6.444, 16.01], [5.864, 0.33, 17.07], [4.07, 0.301, 12.218], [1.711, 7.782, 14.922], [10.091, 1.659, 17.756], [3.339, 9.96, 15.229], [8.952, 7.383, 16.108], [0.389, 7.848, 20.3], [9.585, 7.715, 14.596], [0.58, 5.342, 20.712], [1.235, 1.405, 17.544], [4.065, 4.814, 15.992], [8.134, 3.482, 19.804], [5.274, 9.198, 17.02], [6.72, 2.912, 21.301], [5.196, 7.533, 21.66], [0.522, 4.231, 12.308], [8.236, 4.319, 18.312], [2.453, 4.714, 15.513], [7.84, 8.589, 16.494], [3.754, 4.966, 19.237], [5.761, 1.782, 20.181], [7.57, 5.846, 18.732], [2.927, 0.47, 21.24], [2.2, 8.982, 15.973], [8.222, 5.847, 16.099], [6.483, 8.328, 19.297], [8.564, 6.323, 21.452]]}, "run_times": ["melt and quench of 2 cells with the learned potential PET-MAD, 64 runs (177 atoms): 2,318 to 9,558 s each on 4 vCPUs (AMD EPYC, Intel Xeon).", "r²SCAN relaxation, 124 runs (177 atoms): 171 to 2,116 s each on 16 vCPUs (AMD EPYC, Intel Xeon).", "HSE06 single point, 3 runs (177 atoms): 938 to 993 s each on 16 vCPUs (AMD EPYC)."]}